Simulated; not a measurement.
{"formula": "InGaAsP", "space_group": "R3m", "property": "large polarons", "method": {"name": "r²SCAN+rVV10, by Fröhlich's model and Feynman's solution of it, from the band masses, the Born charges and the vibrations at Γ, with the response to a field in r²SCAN", "program": "dft", "known_error": "In our tests on six simple semiconductors and halides, the electrons' coupling lay within 20% of the value that follows from measurements in five (listed by Devreese, arXiv:cond-mat/0004497) and was half of it in CuCl (whose measured phonon we took from memory), and holes, edges of d or f bands and compounds of Pb, Bi or Po weren't tested."}, "notes": ["Spin–orbit coupling is left out. Where an edge is made of the levels of In or As, other than s levels, it can change that carrier's mass severalfold, and the other values change with the mass.", "Masses are in electron masses, at the polar phonons' energy from each band edge, and α is the Fröhlich coupling. The model leaves out short-range forces, which can trap a carrier whatever its α."], "caution": "Some of these results are doubtful; see the notes after them.", "structure": {"cell": {"a": 4.065, "c": 20.116}, "sites": [["In", "3a", 0, 0, 0], ["Ga", "3a", 0, 0, 0.4948], ["As", "3a", 0, 0, 0.6158], ["P", "3a", 0, 0, 0.1266]], "relaxed_in": "r²SCAN+rVV10", "starting_structure": "a calculated one from the Alexandria database"}, "values": {"electron_frohlich_coupling": 0.085, "electron_polaron_binding_meV": 3.1, "electron_polaron_mass_m_e": 0.064, "hole_frohlich_coupling": 0.195, "hole_polaron_binding_meV": 7.1, "hole_polaron_mass_m_e": 0.36, "mean_longitudinal_polar_phonon_meV": 36}, "ground_state": {"method": "r²SCAN+rVV10", "program": "dft", "energy_above_hull_meV_per_atom": 88, "magnetic_order": "none"}, "notes_on_the_results": {"notes": ["ε∞ is 11.24 and ε₀ is 14.0, and 1/ε∞ − 1/ε₀, as a mean over directions, is 0.0173. The longitudinal polar modes that screen most lie between 30 and 42 meV.", "Electrons, at Γ: the conductivity mass is 0.063, and α uses ⟨√m⟩² = 0.064. Summed over the polar modes, α is 0.09, and with a mean phonon of 36 meV the length √(ħ/2mω) is 40.4 Å. The polaron is bound by 3.1 meV, and its mass is 0.064.", "Holes, at Γ: the conductivity mass is 0.34, and α uses ⟨√m⟩² = 0.34, over 2 bands. Summed over the polar modes, α is 0.19, and with a mean phonon of 36 meV the length √(ħ/2mω) is 17.6 Å. The polaron is bound by 7.1 meV, and its mass is 0.36. With the band's anisotropy, the coupling is taken to add to the polaron's mass as α = 0.23 would in a round band. By direction and band, the masses run from about 0.046 to 2.3 or more, so one mass stands for them only roughly.", "With so narrow a calculated gap, ε∞ and a light band's mass can be far off, and the polarons' values with them.", "The remaining notes are on the crystal's structure and ground state.", "In r²SCAN+rVV10, a gap as narrow as this crystal's is often half the real one, or less."]}, "run_times": {"this_property": ["r²SCAN+rVV10 finite-difference Γ-point phonons with their ground state (4 atoms, 500 k-points): 19 s on 16 vCPUs (AMD EPYC).", "r²SCAN DFPT permittivity and Born charges with their ground state (4 atoms, 500 k-points, further k-points of its own for the field's response): 92 s on 16 vCPUs (Intel Xeon).", "r²SCAN+rVV10 single point with band energies, 2 runs (4 atoms, 256 k-points): 5 s (bands at 56 k-points) and 7 s (bands at 6 k-points) on 4 vCPUs.", "Together these used 30 vCPU-minutes."]}}